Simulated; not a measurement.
{"film": "amorphous In–Ga–Zn oxide (In:Ga:Zn = 1:3:6)", "defect": "a proton", "series": "Protons in whole cells of amorphous In–Ga–Zn oxides, from film to film", "method": "Plane-wave PAW DFT in our DFT code, at the one k-point (¼, ¼, ¼) and at the film's own fixed lattice. r²SCAN found the structures, with the middle of a smooth cutoff at 330 eV in the searches and then at 540 eV. HSE06, DD-PBE0 and HISS are single points at those structures, at 510 eV. DD-PBE0 has 1/ε∞ = 0.288 of exact exchange, by the film's calculated ε∞, and HISS is a double range-separated hybrid. An even number of electrons was relaxed without spin, and then tested for a lower magnetic state in r²SCAN, but not in the hybrids. \"HSE06, relaxed\" has each structure converged again in HSE06. The search alone was at the k-point (½, ½, ½). A site is named by the metals about its O in the perfect film. The proton was relaxed from three starts on every O, and from more on the lower ones, with no anneal of the film. The hydride was relaxed in holes throughout the cell, and again about the lowest. A minimum or a hop wasn't kept if its atoms that move over 0.5 Å are 20 or more, and form a chain across the cell, and so join their own images. A glass can relax for good when it's disturbed. So at low or limiting minima the defect was undone and the film relaxed, and any gain of over 0.05 eV was added back there, and at each minimum that is nearer to that film than to the first. That test can miss a gain, so a low site may still owe some of its depth to one. It can also find a gain that a form hadn't taken, which puts that form too high. At −1, H was also searched throughout the cell as a hydroxyl beside two electrons that metals trap, mostly by drawing two metals together as the O between them made way. That search was at (¼, ¼, ¼), and passed over any form whose undoing left the glass itself lower. Each such form has its own correction for images. It had no hops, so how fast it arises is unknown. The table's energies are r²SCAN single points at 540 eV on the search's structures. An O's lowest minimum may also be one that the search for hops came upon, and the low sites were searched hardest. The cell's lowest were relaxed again at 540 eV. A linear fit of ours, of the hybrids' energies to interatomic distances, then picked any further minima of charge +1 that a hybrid might put under the lowest, and up to three of those were converged too. One was passed over if it lay in another relaxed film, or if its own or a neighbour's undoing showed a gain in r²SCAN, or by that fit one of over half its depth in a hybrid. No value is the fit's. A formation energy has the Fermi level at the same method's conduction edge, with the atoms at rest, counts O from ½O₂ and H from ½H₂, and has Kumagai and Oba's correction for a charge's images, as the mean over the cell's converged structures at that charge. The level is the Fermi level at which the lowest forms that were found at the two charges tie, wherever they lie in the cell. It's counted from that edge, so one in the gap is negative. Lengths, charges and harmonic wavenumbers are r²SCAN's. In, Ga and Zn count as bonded to O within 2.65, 2.35 and 2.5 Å, and to H within 2.45, 2.2 and 2.25. A bond to O is broken or made if it passes that by 0.15 Å on both sides.", "film's_making": "The film is modelled by 8 cubic, periodic and stoichiometric cells of 154 atoms, with no surface and no hydrogen of their own. A learned potential cooled each from a melt, at 10 K/ps from 1,900 to 700 K, at no pressure. r²SCAN relaxed the cells to zero pressure, though a cube keeps a shear stress of about 1 GPa, and aged them: it put a vacancy (neutral, and +2) or a proton at each O, or a hydride beside each metal atom, relaxed, undid that and relaxed again, and kept any form that was over 0.04 eV lower with no O–O or metal–metal bond. A wider search can still find lower ones. A sputtered or ALD film isn't made so, and its structure may differ.", "known_errors": "In six cells of different compositions, r²SCAN's search for the proton went on with more starts at every O and about 70% more hops, which lowered the lowest site in one, by 0.06 eV. An anneal by a learned potential, of 32 ps at up to 900 K, then led to a deeper site in two, by 0.12 and 0.18 eV (9 and 15% of the long-range barrier), or in all six, by up to 0.5, if changes that span the cell count. None of those cells was of lowered density. Some of a site's depth in a hybrid may be a gain of the film's that r²SCAN lacks. The remaining tests were of defects at single sites in such films. Forms in five compositions were relaxed again in cells eight times as large, in r²SCAN at the lower cutoff and with no new search. Some bare vacancies then gave their electrons to the band, and fell by 0.4 to 1.5 eV (30% of r²SCAN's gap or more), so the small cell can hold forms that a film wouldn't. They were all three neutral ones whose filled level lay within 0.3 eV of the conduction edge, three of 13 from there to 0.7, and seven of nine at +1 within 0.6, but none of 13 deeper forms. With electrons kept at the defect, 39 levels moved by 0.05 eV (root mean square; 4% of that gap), and 81 formation energies by 0.06, but 20 others, in which more than five atoms move over 0.5 Å, by 0.18 (15%). At the same structures, 16 r²SCAN levels differed in VASP by 0.04 eV, and 40 formation energies by 0.07 (root mean squares; 3 and 5% of the gap). From each method's conduction edge, 29 levels lay on average 0.57 eV higher in r²SCAN than in the RPA with G₀W₀'s edge, and 0.40 higher in HSE06 (19 and 14% of G₀W₀'s gap). DD-PBE0's and HISS's differed from the RPA's by 2 and 5% of it (root mean squares), though their gaps are 17% wider. Those tests were made before the hydroxyl was searched at −1. With about twice the starts its energy stayed within 0.05 eV at 17 of 24 sites, fell at six, by up to 0.3 eV (about 25% of r²SCAN's gap), and rose at one, by 0.4. A site then also starts from the whole cell's other minima, which lowered about one in eight, by a median of 0.3 eV and up to 1.2. Others may be missed by as much. In cells eight times as large, 20 forms with two electrons trapped beside one H were relaxed again too. Five of the nine whose filled level lay over r²SCAN's conduction edge or within 0.3 eV of it gave them to the band, but none of 11 deeper ones. With their electrons kept, their levels moved by 0.05 eV (root mean square; 3% of r²SCAN's gap). With the hydroxyl, 13 r²SCAN levels differed in VASP by 0.02 eV (2% of the gap), and 11 lay on average 0.57 eV over the RPA's, HSE06's 0.36 over, DD-PBE0's 0.04 under and HISS's 0.06 over (19, 12, 1 and 2% of G₀W₀'s gap). The correction for images puts its whole charge at the H, which by a model of two point charges lowers its level by about 0.02 eV.", "lab_check": "We found no measured thermodynamic level or formation energy of this defect in an amorphous film, so those and their trends with composition are unchecked. r²SCAN and HSE06 make H a shallow donor in crystalline ZnO, In₂O₃ and β-Ga₂O₃, as H or muonium is observed to be, while DD-PBE0 and HISS put its (+1/−1) level 0.3 eV under β-Ga₂O₃'s conduction edge. In dense amorphous InGaZnO₄ each method makes the lowest H⁺ stabler than the lowest H⁻ up to the conduction edge, in all eight cells, and in HSE06 no neutral atom was stable at any of 58 sites, as measured carriers and muons imply. A hydroxyl beside two trapped electrons, which was searched after that check, is stabler than the cell's lowest H⁺ at the edge in one of them in DD-PBE0 and HISS, and in none in r²SCAN or HSE06. With no bar set, H⁻'s filled level there (at the 50 or so sites where it stood out from the valence band) was on average 27% shallower in HSE06 than a measured state that grows with H but may be OH's, and 3 to 6% deeper in HISS and DD-PBE0. Five of hydrogen's harmonic wavenumbers in crystalline ZnO and In₂O₃ were 5.3% from measured ones in r²SCAN (root mean square, with the stretches' anharmonicity taken out), which just misses our bar of 5%. HSE06's gap of amorphous InGaZnO₄ is 21% under measured ones, and DD-PBE0's and HISS's are 8 to 9% over.", "cell": {"name": "cell 1", "atoms": "In7 Ga21 Zn42 O84", "side_Å": 12.53, "film's_density_g/cm³": 5.44, "defects_per_cm³": "5e+20"}, "table_in_r²SCAN": {"columns": "the O and its metals; and at its lowest minimum, H's distances to that O and to the next in Å, the furthest move of an atom of the film in Å, and the energy. Energies are in eV, over the table's lowest.", "rows": ["70 InZn3 0.980 2.15 0.7 1.14", "71 GaZn3 1.040 1.55 0.8 0.41", "72 GaZn3 0.997 1.66 1.5 0.44", "73 Ga2Zn 1.011 1.76 0.6 1.06", "74 GaZn2 1.010 1.63 1.1 0.66", "75 InZn3 0.988 1.85 1.0 0.58", "76 InGaZn2 1.009 1.59 1.0 1.16", "77 InGaZn2 0.979 2.09 0.6 1.13", "78 GaZn2 0.974 2.55 0.2 0.77", "79 Zn4 1.008 1.65 2.5 0.18", "80 In2Zn2 0.974 2.15 0.6 1.22", "81 In2GaZn 0.994 1.96 0.4 0.88", "82 GaZn2 0.971 1.88 1.1 0.68", "83 GaZn3 0.987 1.93 0.6 1.41", "84 GaZn3 0.987 1.88 0.6 1.23", "85 Ga3Zn 0.992 1.59 0.3 1.13", "86 InGaZn 1.010 1.63 0.6 0.98", "87 InGaZn 0.969 2.20 0.5 0.38", "88 Ga2Zn 0.989 1.72 0.5 0.80", "89 InGaZn2 1.011 1.60 0.8 0.70", "90 Ga2Zn 1.022 1.57 1.2 0.67", "91 GaZn2 1.047 1.46 0.7 0.49", "92 Ga2Zn2 0.978 2.18 0.6 1.32", "93 GaZn3 1.003 1.74 0.7 1.24", "94 Ga2Zn2 0.985 1.96 1.2 1.49", "95 Ga2Zn 0.991 1.84 0.9 0.42", "96 GaZn3 0.993 1.82 0.5 0.84", "97 Ga2Zn2 1.014 1.59 0.5 0.71", "98 Ga2 1.010 1.64 0.4 0.23", "99 Zn4 0.969 2.19 0.9 1.27", "100 InGaZn 0.981 2.07 0.3 0.94", "101 GaZn3 0.992 1.80 2.1 0.61", "102 GaZn3 1.034 1.57 0.7 0.88", "103 GaZn3 0.997 1.74 0.9 1.28", "104 InZn3 0.981 2.03 1.5 0.10", "105 Ga2Zn 1.045 1.49 1.1 0.74", "106 InGaZn 0.971 2.27 0.8 0.58", "107 In2GaZn 0.984 2.15 0.5 1.10", "108 GaZn2 1.002 1.73 0.5 0.98", "109 GaZn2 1.029 1.56 0.4 0.26", "110 GaZn3 0.976 2.14 0.9 0.33", "111 GaZn2 0.973 2.15 0.2 0.84", "113 InGaZn 1.016 1.64 0.6 1.08", "114 In2Zn 0.990 1.86 0.3 0.84", "115 In2Zn 0.989 1.83 0.6 0.62", "116 InGaZn2 0.990 1.76 2.5 0.74", "117 Zn4 0.999 1.71 1.1 0.83", "118 InGaZn2 1.006 1.71 0.5 1.09", "119 GaZn3 0.982 1.83 1.2 0.59", "120 GaZn3 0.988 1.82 1.6 0.84", "121 InGaZn2 0.986 1.85 0.7 1.00", "122 GaZn2 0.975 2.32 0.2 0.64", "123 Zn3 0.969 2.51 1.0 0.08", "124 InGaZn2 1.008 1.77 1.6 0.45", "125 InGaZn 1.012 1.61 0.4 0.30", "126 GaZn3 0.988 1.90 1.1 0.48", "127 InZn3 0.977 2.01 0.8 1.47", "128 Ga2Zn 0.986 1.88 0.8 0.85", "129 Zn3 0.994 1.77 0.2 0.40", "130 InZn3 0.973 2.22 1.5 0.46", "131 GaZn3 0.976 2.08 1.1 1.26", "132 Ga2Zn 0.972 2.39 0.3 0.96", "133 InZn3 1.019 1.62 1.3 1.01", "134 GaZn3 0.978 2.08 0.4 0.38", "135 Ga2Zn 1.036 1.57 0.6 0.91", "136 Ga3Zn 0.972 2.03 0.5 1.31", "137 InGa2 1.007 1.82 0.5 1.56", "138 Ga2Zn2 1.001 1.82 1.0 1.18", "139 InGaZn 1.007 1.69 1.4 0.35", "140 InGaZn 1.025 1.60 0.4 0.50", "141 In2GaZn 1.003 1.72 0.5 1.35", "142 GaZn3 0.984 2.21 1.1 1.14", "143 Ga2Zn2 0.991 1.93 1.0 0.89", "144 GaZn3 0.986 1.90 0.8 1.30", "145 Zn3 0.970 2.37 0.2 0.00", "146 Zn3 0.975 2.28 0.2 0.35", "147 Ga2Zn2 0.981 1.92 1.0 1.48", "148 GaZn2 1.001 1.75 0.3 0.39", "149 InGaZn2 1.007 1.69 0.6 1.37", "150 In2Zn2 0.973 2.22 0.5 0.60", "151 Ga2Zn 0.985 2.00 0.4 1.41", "152 Zn4 0.982 2.02 1.0 0.51", "153 Zn4 0.977 2.08 1.8 0.49"], "mean_eV": 0.82, "standard_deviation_eV": 0.38, "mean_by_metals_eV": {"Zn3": "0.21 at 4 sites", "GaZn2": "0.64 at 9 sites", "InGaZn": "0.64 at 8 sites", "Zn4": "0.66 at 5 sites", "InZn3": "0.79 at 6 sites", "GaZn3": "0.86 at 17 sites", "Ga2Zn": "0.87 at 9 sites", "InGaZn2": "0.95 at 8 sites", "In2GaZn": "1.11 at 3 sites", "Ga2Zn2": "1.18 at 6 sites"}}, "O_on_which_no_minimum_was_kept": {"Ga2Zn": 1}, "cell's_gap_eV": {"r²SCAN": 1.19, "HSE06": 2.36, "DD-PBE0": 3.43, "HISS": 3.23, "HSE06, relaxed": 2.4}, "lowest_at_charge_+1": [{"site": "O 145 (Zn3)", "its_metals_in_the_perfect_film_(and_how_many_O_each_has)": "Zn at 1.87 Å (5 O), Zn at 1.91 Å (4 O), Zn at 1.92 Å (4 O)", "hydrogen_is": "a hydroxyl", "hydrogen": [{"nearest_O_Å": 0.97, "next_O_Å": 2.37, "between_those_O_Å": 3.33, "nearest_O's_metals": "Zn at 1.99 Å (5 O), Zn at 2.05 Å (4 O), Zn at 2.06 Å (4 O)", "Bader_charge_e": 0.57}], "H's_wavenumbers_cm⁻¹": [3652, 885, 760], "film's_change": {"furthest_move": "Zn by 0.22 Å"}, "atoms_within_3.5_Å_xyz": "H 0.00 0.00 0.00; O 0.63 -0.52 0.52; O -1.61 1.52 -0.85; Zn -0.41 -0.49 2.30; Zn 2.22 0.64 0.78; Zn 0.16 1.73 -1.85; Zn 0.56 -2.51 0.03; O -0.93 1.35 2.12; O -0.42 0.03 -2.73; O 1.85 1.87 -0.94; O -1.62 -1.88 1.53; Ga -2.15 1.82 0.88; Zn -2.35 0.00 -1.93; Ga 1.08 -1.09 -2.74; O 1.83 -2.17 -1.42; O -0.89 -3.21 -0.99", "formation_energy_eV": {"r²SCAN": -1.07, "HSE06": -0.88, "DD-PBE0": -0.46, "HISS": -0.61, "HSE06, relaxed": -0.84}}, {"site": "O 123 (Zn3)", "its_metals_in_the_perfect_film_(and_how_many_O_each_has)": "Zn at 1.86 Å (4 O), Zn at 1.90 Å (5 O), Zn at 1.92 Å (4 O)", "hydrogen_is": "a hydroxyl", "hydrogen": [{"nearest_O_Å": 0.968, "next_O_Å": 2.52, "between_those_O_Å": 3.25, "nearest_O's_metals": "Zn at 2.00 Å (5 O), Zn at 2.03 Å (5 O), Zn at 2.08 Å (4 O)", "Bader_charge_e": 0.59}], "H's_wavenumbers_cm⁻¹": [3708, 813, 695], "film's_change": {"furthest_move": "Zn by 0.98 Å", "move_over_0.5_Å": "2 Zn and 2 O", "bonds_broken": "2 Zn–O", "bonds_made": "3 Zn–O"}, "atoms_within_3.5_Å_xyz": "H 0.00 0.00 0.00; O 0.43 0.84 -0.23; Zn 2.03 0.33 -1.32; O 0.79 -2.39 -0.07; Zn 0.75 1.97 1.43; O -0.82 -0.87 2.31; Zn -0.42 1.74 -1.90; O -2.42 -1.04 -0.07; Zn -0.74 -2.37 1.18; In -2.39 0.42 1.64; O -1.59 0.31 -2.49; O -1.21 2.16 1.79; O 1.60 -1.30 -2.51; Ga -3.02 0.17 -1.33; O 1.13 1.31 -2.95; O 2.32 1.05 2.33; Ga 0.73 -2.86 -1.85", "formation_energy_eV": {"r²SCAN": -0.99, "HSE06": -0.83, "DD-PBE0": -0.43, "HISS": -0.61, "HSE06, relaxed": -0.79}}], "lowest_H⁻_at_charge_−1,_from_147_starts": [{"hydrogen_is": "H on metal", "hydrogen": [{"nearest_O_Å": 2.624, "its_metals": "In at 1.86 Å (4 O), In at 2.12 Å (5 O)", "Bader_charge_e": -0.45}], "H's_wavenumbers_cm⁻¹": [1390, 767, 482], "film's_change": {"furthest_move": "O by 1.55 Å", "move_over_0.5_Å": "1 O", "bonds_broken": "1 In–O and 1 Zn–O", "bonds_made": "1 In–O and 1 Zn–O"}, "atoms_within_3.5_Å_xyz": "H 0.00 0.00 0.00; In -1.07 -0.56 1.41; In 0.85 -0.12 -1.93; O -1.79 -1.92 -0.05; O 0.02 1.11 2.50; O 2.38 1.08 -0.96; Zn -0.02 -2.76 -0.42; O 1.68 -1.96 -1.19; O 0.23 1.96 -2.20; Zn -1.53 2.22 -1.52; O -0.91 -0.83 -2.95; Ga -0.10 2.79 1.69; O -2.96 1.15 -1.00; Ga 1.61 2.73 -1.11; O -1.62 2.96 0.65", "formation_energy_eV": {"r²SCAN": 0.02, "HSE06": -0.17, "DD-PBE0": -0.64, "HISS": -0.56, "HSE06, relaxed": -0.2}}, {"hydrogen_is": "H on metal", "hydrogen": [{"nearest_O_Å": 2.453, "its_metals": "Zn at 1.63 Å (3 O), In at 1.95 Å (4 O)", "Bader_charge_e": -0.46}], "H's_wavenumbers_cm⁻¹": [1708, 698, 529], "film's_change": {"furthest_move": "O by 0.47 Å"}, "atoms_within_3.5_Å_xyz": "H 0.00 0.00 0.00; Zn -1.05 -1.24 0.14; In 1.09 1.25 1.04; O 2.01 1.17 -0.78; Zn 2.42 -0.72 -0.99; O 0.11 -2.40 1.41; O -2.73 -0.34 0.57; O -0.68 2.23 1.63; O -1.36 -1.98 -1.71; In -0.09 -0.30 -3.01; O 1.24 -1.78 -2.12; O 1.55 0.01 2.63; Zn -2.33 1.09 1.90; O -0.68 2.99 -1.47", "formation_energy_eV": {"r²SCAN": 0.24, "HSE06": 0.04, "DD-PBE0": -0.43, "HISS": -0.36, "HSE06, relaxed": 0.0}}], "level_(+1/−1)_with_H⁻_alone_at_−1,_from_the_conduction_edge_eV": {"r²SCAN": 0.54, "HSE06": 0.35, "DD-PBE0": -0.09, "HISS": 0.03, "HSE06, relaxed": 0.32}, "methods_agree_on_its_sign": false, "lowest_hydroxyls_beside_two_trapped_electrons_at_charge_−1,_from_389_starts": [{"hydrogen_is": "a hydroxyl", "hydrogen": [{"nearest_O_Å": 1.006, "next_O_Å": 1.69, "between_those_O_Å": 2.68, "nearest_O's_metals": "Ga at 1.90 Å (4 O), Zn at 2.08 Å (4 O), Zn at 2.18 Å (4 O)", "Bader_charge_e": 0.63}], "trapped_electrons": {"of_the_highest_filled_level": "In with 4 O has 22% (and gains 0.59 e), In with 5 O has 15% (and gains 0.43 e)", "closest_of_those_metals": "In–In at 3.31 Å, against 3.94 in the perfect film"}, "H's_wavenumbers_cm⁻¹": [2959, 1225, 982], "film's_change": {"furthest_move": "O by 1.58 Å", "move_over_0.5_Å": "1 O", "bonds_broken": "1 In–O", "bonds_made": "1 In–O and 2 Zn–O"}, "atoms_within_3.5_Å_xyz": "H 0.00 0.00 0.00; O 0.64 -0.20 -0.75; O -1.14 0.68 1.04; Ga -0.50 0.17 -2.23; Zn 2.07 1.21 -0.22; Zn -0.28 0.29 2.68; O -2.11 -0.45 -1.69; Zn 1.48 -2.20 -0.91; O 1.20 2.79 0.13; In -2.98 -0.50 0.39; O -1.94 -2.37 0.86; Ga -1.97 2.34 0.94; O 0.44 -1.55 2.77; O 2.96 0.20 1.34; O -0.82 2.03 -2.44", "formation_energy_eV": {"r²SCAN": -0.25, "HSE06": -0.48, "DD-PBE0": -0.9, "HISS": -0.65, "HSE06, relaxed": -0.5}}, {"hydrogen_is": "a hydroxyl", "hydrogen": [{"nearest_O_Å": 0.977, "next_O_Å": 2.02, "between_those_O_Å": 2.95, "nearest_O's_metals": "Zn at 2.07 Å (4 O), In at 2.21 Å (6 O), In at 2.54 Å (3 O)", "Bader_charge_e": 0.58}], "trapped_electrons": {"of_the_highest_filled_level": "In with 3 O has 21% (and gains 0.74 e), Zn with 3 O has 15% (and gains 0.28 e)", "closest_of_those_metals": "In–Zn at 2.57 Å, against 3.94 in the perfect film"}, "H's_wavenumbers_cm⁻¹": [3500, 1004, 767], "film's_change": {"furthest_move": "Zn by 1.35 Å", "move_over_0.5_Å": "2 Zn, 1 In and 1 O", "bonds_broken": "2 In–O and 3 Zn–O", "bonds_made": "1 In–O and 3 Zn–O"}, "atoms_within_3.5_Å_xyz": "H 0.00 0.00 0.00; O 0.87 -0.33 0.31; O -1.52 1.31 -0.25; In -0.56 -1.31 2.16; In 2.24 0.14 -1.35; Zn -0.18 2.52 -0.78; Zn 1.33 -2.34 0.13; O 0.57 -0.51 -2.68; In -1.00 -1.75 -2.27; Zn -1.78 1.94 1.64; O 1.54 2.21 -1.55; O -2.65 -1.12 -1.24; Zn -2.33 -2.15 0.50; Ga -3.00 0.66 -1.05; O -1.63 0.45 2.88; O 0.10 -3.29 -1.02; O -0.27 3.22 1.30", "formation_energy_eV": {"r²SCAN": -0.03, "HSE06": -0.35, "DD-PBE0": -0.8, "HISS": -0.63, "HSE06, relaxed": -0.38}}, {"hydrogen_is": "a hydroxyl", "hydrogen": [{"nearest_O_Å": 0.976, "next_O_Å": 1.93, "between_those_O_Å": 2.83, "nearest_O's_metals": "Zn at 2.00 Å (5 O), In at 2.20 Å (6 O), In at 2.49 Å (4 O)", "Bader_charge_e": 0.59}], "trapped_electrons": {"of_the_highest_filled_level": "In with 4 O has 25% (and gains 0.75 e), Zn with 3 O has 9% (and gains 0.18 e)", "closest_of_those_metals": "In–Zn at 2.74 Å, against 3.23 in the perfect film"}, "H's_wavenumbers_cm⁻¹": [3522, 953, 681], "film's_change": {"furthest_move": "O by 1.90 Å", "move_over_0.5_Å": "1 O", "bonds_broken": "1 In–O and 2 Zn–O", "bonds_made": "1 In–O and 1 Zn–O"}, "atoms_within_3.5_Å_xyz": "H 0.00 0.00 0.00; O 0.38 -0.90 0.00; O -0.16 1.78 -0.72; O 0.04 0.97 2.24; In 1.99 0.13 1.60; In 0.31 -1.41 -2.14; Zn -0.62 -2.42 0.84; Ga -1.66 1.29 -1.64; Zn -0.40 2.49 1.11; O -1.47 -0.35 -2.41; O -2.22 -1.44 1.34; Zn -1.70 0.00 2.63; O 1.86 -0.08 -2.75; Zn 2.85 -1.78 -0.17; O -3.13 1.29 -0.43; Zn 1.22 2.95 -1.24; O -0.90 -3.17 -1.03", "formation_energy_eV": {"r²SCAN": 0.08, "HSE06": -0.17, "DD-PBE0": -0.6, "HISS": -0.38, "HSE06, relaxed": -0.2}}], "that_level_with_the_lower_of_H⁻_and_a_hydroxyl_beside_two_trapped_electrons_eV": {"r²SCAN": 0.41, "HSE06": 0.2, "DD-PBE0": -0.22, "HISS": -0.02, "HSE06, relaxed": 0.17}, "methods_agree_on_that_one's_sign": false, "notes": ["The defect was undone at 55 minima of charge +1, and the film gained under 0.05 eV at each."], "run_times": ["rough r²SCAN relaxations of a search, in our DFT code, 32 runs (155 atoms): 242 to 500 s each on 8 vCPUs (AMD EPYC, Intel Xeon).", "rough r²SCAN relaxations of a search, in our DFT code, 3 runs (155 atoms): 35 to 41 s each on one H100.", "rough r²SCAN relaxations of a search, in our DFT code, 35 runs (154 to 155 atoms): 10 to 58 s each on one H200.", "r²SCAN single points at the search's sites, with the search for lower states, in our DFT code, 4 runs (155 atoms): 46 to 80 s each on one H200.", "r²SCAN relaxation and single point, in our DFT code, 10 runs (154 to 155 atoms): 13 to 23 s each on one H200.", "single points in HSE06, DD-PBE0, HISS, with the search for lower states, in our DFT code, 20 runs (154 to 155 atoms): 35 to 60 s each on one H200.", "HSE06 relaxation and single point, in our DFT code, 10 runs (154 to 155 atoms): 19 to 32 s each on one H200.", "single points in r²SCAN, HSE06, DD-PBE0, HISS, with the search for lower states, in our DFT code (154 atoms): 99 s on one H200.", "single points in HSE06, with the search for lower states, in our DFT code (154 atoms): 35 s on one H200.", "the whole cell's rough r²SCAN force constants, by finite differences, in our DFT code, 17 runs (155 atoms): 101 to 166 s each on one H200.", "r²SCAN saddle search and single point, in our DFT code, 10 runs (155 atoms): 13 to 21 s each on one H200.", "HSE06 saddle search and single point, in our DFT code, 10 runs (155 atoms): 25 to 38 s each on one H200.", "the molecule H₂ in each method, in our DFT code (2 atoms): 46 s on one H200.", "r²SCAN saddle search and single point, in our DFT code, 5 runs (155 atoms): 173 to 399 s each on 8 vCPUs (AMD EPYC, Intel Xeon).", "single points in HSE06, DD-PBE0, HISS, with the search for lower states, in our DFT code, 8 runs (155 atoms): 39 to 84 s each on one H100.", "HSE06 saddle search and single point, in our DFT code, 5 runs (155 atoms): 29 to 49 s each on one H100.", "the whole cell's rough r²SCAN force constants, by finite differences, in our DFT code, 5 runs (155 atoms): 113 to 133 s each on one H100.", "r²SCAN force constants by finite differences, in our DFT code, 9 runs (155 atoms): 9 to 22 s each on one H200.", "rough r²SCAN relaxations of a search, in our DFT code, 103 runs (154 to 155 atoms): 88 to 2,154 s each on 4 vCPUs (AMD EPYC, Intel Xeon).", "r²SCAN relaxation and single point, in our DFT code, 6 runs (154 to 155 atoms): 132 to 657 s each on 8 vCPUs (AMD EPYC, Intel Xeon).", "HSE06 relaxation and single point, in our DFT code, 3 runs (155 atoms): 24 to 31 s each on one H100.", "r²SCAN force constants by finite differences, in our DFT code, 3 runs (155 atoms): 275 to 1,001 s each on 8 vCPUs (AMD EPYC, Intel Xeon)."]}